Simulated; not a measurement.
{"formula": "MoO(PO4)", "space_group": "P4/n", "property": "magnetic ground state among collinear orders", "method": {"name": "r²SCAN+U+rVV10 (U = 2.7 eV on Mo)", "program": "dft", "known_error": "On oxides and halides with a U in our tests, it told rightly whether a magnet has a net moment or is an antiferromagnet in 158 of 184, missed measured ordered moments by 0.3 μB on average, and gave an order to 10 of 11 that really have none."}, "notes": ["The moments are spins alone, and a site's is that within a sphere whose radius is about 0.4 of its atom's shortest bond. That holds only a third to three quarters of a 4d or 5d ion's spin.", "A label such as O1 counts that element's sites, in the structure's order.", "A U can give moments to a compound with one d electron that really has none, as it does the metal SrVO₃, and VO₂, whose ions really pair."], "caution": "Some of these results are doubtful; see the notes after them.", "structure": {"origin_choice": 2, "cell": {"a": 6.181, "c": 4.16}, "sites": [["Mo", "2c", 0.25, 0.25, 0.3081], ["P", "2a", 0.25, 0.75, 0], ["O", "2c", 0.25, 0.25, 0.713], ["O", "8g", 0.0578, 0.6863, 0.7879]], "relaxed_in": "r²SCAN+U+rVV10 (U = 2.7 eV on Mo)", "starting_structure": "a calculated one from the Materials Project"}, "values": {"magnetic_order": "ferromagnetic", "kind_of_order_is_decided_in_this_method": false, "net_moment_μB_per_formula_unit": 1.0, "magnetisation_T": 0.15, "site_moments_μB": {"Mo": 0.43, "O1": -0.08}, "list_of_orders": [{"order": "parallel spins", "energy_meV_per_magnetic_atom": 0}, {"order": "spins opposed in all of the Mo–Mo pairs at 4.16 Å and all at 4.65 Å", "energy_meV_per_magnetic_atom": 0.0}, {"order": "spins opposed in none of the Mo–Mo pairs at 4.16 Å and all at 4.65 Å", "energy_meV_per_magnetic_atom": 0.3}, {"order": "spins opposed in all of the Mo–Mo pairs at 4.16 Å and none at 4.65 Å", "energy_meV_per_magnetic_atom": 0.6}]}, "measured": ["The measured magnetic order is antiferromagnetic, in a Néel pattern in layers that stack ferromagnetically, at 5 K, by neutron diffraction, on a single crystal (Yang et al., arXiv:1705.06433, 2017).", "A real order can be non-collinear, or repeat over a longer distance than any of the few arrangements that are calculated."], "ground_state": {"method": "r²SCAN+U+rVV10", "program": "dft", "energy_above_hull_meV_per_atom": 0}, "notes_on_the_results": {"notes": ["By their coarse meshes of k-points, the list's energies can be several meV off.", "One compound that might be among its lowest competing phases, Mo₂O(PO₄)(P₂O₇) (from the Materials Project, space group Pbcm, with 68 atoms in its primitive cell), went uncalculated, so the energy above the hull may be too low.", "The magnetic order is undecided, since the lowest states are too close to rank with confidence. One of them has opposed spins and no net moment, and the values are for another.", "This is the lowest state found from ten collinear starts. The list's distances and energies, per Mo, are from rougher runs with fewer k-points, on the structure relaxed from parallel spins. With the full k-points, and relaxed only where that promised a gain, the best other state lies within 0.1 meV per Mo of it. The gap depends on the order: in r²SCAN+U+rVV10 and on the same k-points, another state, with opposed spins and no net moment, has a gap that is 0.25 eV wider. In the rougher runs, an opposed order at +0.6 meV per Mo has a gap in r²SCAN+U+rVV10 that is 0.37 eV wider than parallel spins'. The list leaves out further states, from +1.0 up.", "The electrons with a U may settle in several states, and this is the lowest that a search found in this cell.", "The gap in r²SCAN+U+rVV10 may be too narrow, but a U on Mo or W can also open a gap in a crystal that is really a metal."]}}